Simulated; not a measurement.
{"material": "PbTiO₃/NaNb₀.₂₅Sb₀.₇₅O₃ on NaNb₀.₂₅Sb₀.₇₅O₃(001)", "family": "junctions of perovskite oxides", "design": {"substrate": "NaNb0.25Sb0.75O3", "face": "001", "first": "PbTiO3", "second": "NaNb0.25Sb0.75O3"}, "junction": "PbTiO₃/NaNb₀.₂₅Sb₀.₇₅O₃ on NaNb₀.₂₅Sb₀.₇₅O₃(001)", "structure": "perovskite", "substrate": "NaNb₀.₂₅Sb₀.₇₅O₃", "face": "(001)", "method": {"program": "dft", "version": "0.2.0 for most permittivities and relaxations of superlattices", "settings": "PAW at 520 eV. Each layer is relaxed in r²SCAN as a strained bulk crystal. Its band edges are those of a dielectric-dependent hybrid, which is PBE0 with its share of exact exchange set once to the inverse of the layer's electronic permittivity in r²SCAN. r²SCAN adds the shifts from a finer k-mesh and from spin–orbit coupling. The potentials at the atoms of an r²SCAN superlattice line up the two layers, whose middles are held while the interfaces relax, and the barriers are the mean of its two interfaces'."}, "check_against_measurements": {"summary": "The barrier for holes was compared with five measured junctions (Schafranek et al., 2011; Treske et al., 2015; Baniecki et al., 2017; Kim et al., 2019; Hoffmann et al., 2026), which are too few for a verdict. Two of the five are photoemission values that their authors think 0.3 and 0.4 eV too small, and two more junctions were left out since laboratories disagree. Its mean error was 0.58 eV in a value, more than the measured values' mean size of 0.34 eV, and 0.43 eV in a change between two junctions, which beats predicting no change (0.73 eV) only through one of the five. Two barriers calculated as 1.1 eV were measured as 0.16 and 0.30 eV, and one calculated as −0.54 eV as 0.15 eV. HSE06, which hadn't been chosen beforehand, did better on the same five, with 0.37 eV in a value and 0.16 eV in a change. The barrier for electrons did worse than predicting no change, with a mean error of 1.2 eV on six junctions, whose values were derived from valence offsets and gaps, or from tunnelling fits that their authors call underestimates (Kim et al., 2017 and 2019; Cho et al., 2021). Alloys and the gaps are unchecked.", "properties": {"barrier for holes": {"bar": "missed, with too few cases, an error in a change of 0.43 eV, against a bar of 0.35 and 0.73 for predicting no change, and an error in a value of 0.58 eV, against a bar of 0.17", "least_change_taken_as_resolved": "0.75 eV"}}, "failed": {"barrier for electrons": "an error in a change of 0.83 eV, against a bar of 0.13 and 0.27 for predicting no change"}}, "warnings": "An alloy is one small ordered cell, the interfaces are undoped, and the atoms don't vibrate. Whether a layer could be grown, or would relax its strain, separate or take another structure, is untested. Each bulk layer keeps a centre of inversion, so a ferroelectric is calculated unpolarised. The superlattice's free planes can polarise. In five junctions with a titanate, barring their moves in the plane changed the r²SCAN line-up by up to 0.05 eV. Relaxed in the DFT code's r²SCAN, eleven alloys' lattice constants lay from 0.1% below to 0.8% above the interpolated ones, so an alloy's strains can be out by that much. Two B cations in equal amounts are in rock-salt order, whose gap may be far from a random alloy's. The layers share an AO plane at one interface and a BO₂ plane at the other, and the barriers are the mean of the two. Those planes leave no charge even where the cations' valences differ, so any electron gas is left out.", "definitions": "The barrier for electrons is the second layer's conduction edge less the first's, and that for holes is the first's valence edge less the second's. Of the four methods, the last is the result, and the only one that the check against measurements speaks of. The substrate only sets the lattice in the plane. Strain is positive under tension, against a lattice that in an alloy is interpolated linearly between calculated ones.", "barriers_from_the_first_layer_into_the_second_eV": {"r²SCAN": {"electrons": 0.152, "holes": 1.173}, "HSE06": {"electrons": -0.106, "holes": 1.624}, "dielectric-dependent hybrid": {"electrons": 0.272, "holes": 2.107}, "that hybrid with spin–orbit coupling": {"electrons": 0.306, "holes": 2.103}}, "calculated_alignment": "straddling (type I)", "layers": [{"material": "PbTiO₃", "is_an_ordered_model_of_an_alloy": false, "strains_along_the_cell_vectors_in_the_plane_percent": [-2.19, -2.19], "principal_strains_in_the_plane_percent": [-2.19, -2.19], "strain_along_the_growth_percent": 2.22, "mean_bonds_A": {"Ti–O": 1.961}, "mean_B_O_B_angles_degrees": {"in the plane": 167.4, "across the plane": 180.0}, "electronic_permittivity_r2scan": 7.6, "share_of_exact_exchange": 0.132, "orbitals_of_the_edges_r2scan": {"valence": {"O 2p": 0.715, "Pb 6s": 0.282}, "conduction": {"Ti 3d": 1.0}}, "gap_eV": {"r²SCAN": 1.648, "HSE06": 2.453, "dielectric-dependent hybrid": 2.283, "that hybrid with spin–orbit coupling": 2.259}, "structure_before_relaxing_A": {"symbols": ["O", "O", "O", "O", "O", "O", "O", "O", "O", "O", "O", "O", "Ti", "Ti", "Ti", "Ti", "Pb", "Pb", "Pb", "Pb"], "cell": [[5.442, 0.0, 0.0], [0.0, 5.442, 0.0], [0.0, 0.0, 7.974376]], "positions": [[1.22445, 1.49655, -0.199351], [3.94545, 1.22445, 0.199351], [1.49655, 4.21755, -0.199351], [4.21755, 3.94545, 0.199351], [0.272111, 0.0, 1.993594], [2.448889, 2.721, 1.993594], [1.49655, 1.22445, 4.186539], [4.21755, 1.49655, 3.787836], [1.22445, 3.94545, 4.186539], [3.94545, 4.21755, 3.787836], [-0.272111, 0.0, 5.980782], [2.993111, 2.721, 5.980782], [0.0, 0.0, 0.0], [2.721, 2.721, 0.0], [0.0, 0.0, 3.987188], [2.721, 2.721, 3.987188], [2.721, 0.0, 1.993594], [0.0, 2.721, 1.993594], [2.721, 0.0, 5.980782], [0.0, 2.721, 5.980782]]}, "structure_after_relaxing_A": {"symbols": ["O", "O", "O", "O", "O", "O", "O", "O", "O", "O", "O", "O", "Ti", "Ti", "Ti", "Ti", "Pb", "Pb", "Pb", "Pb"], "cell": [[5.442, 0.0, 0.0], [0.0, 5.442, 0.0], [0.0, -0.000366, 8.043492]], "positions": [[1.209894, 1.510723, 8.043344], [3.930894, 1.209911, 0.000148], [1.511106, 4.231723, 8.043344], [4.232106, 3.930911, 0.000148], [0.000237, -9.2e-05, 2.010873], [2.720763, 2.720908, 2.010873], [1.511106, 1.209728, 4.021894], [4.232106, 1.510906, 4.021598], [1.209894, 3.930728, 4.021894], [3.930894, 4.231906, 4.021598], [5.441763, -0.000275, 6.032619], [2.721237, 2.720725, 6.032619], [0.0, 0.0, 0.0], [2.721, 2.721, -0.0], [0.0, -0.000183, 4.021746], [2.721, 2.720817, 4.021746], [2.720577, -9.2e-05, 2.010873], [0.000423, 2.720908, 2.010873], [2.721423, -0.000275, 6.032619], [-0.000423, 2.720725, 6.032619]]}}, {"material": "NaNb₀.₂₅Sb₀.₇₅O₃", "is_an_ordered_model_of_an_alloy": true, "strains_along_the_cell_vectors_in_the_plane_percent": [0.0, 0.0], "principal_strains_in_the_plane_percent": [0.0, 0.0], "strain_along_the_growth_percent": 0.15, "mean_bonds_A": {"Nb–O": 1.976, "Sb–O": 1.979}, "mean_B_O_B_angles_degrees": {"in the plane": 153.2, "across the plane": 153.9}, "electronic_permittivity_r2scan": 4.1, "share_of_exact_exchange": 0.244, "orbitals_of_the_edges_r2scan": {"valence": {"O 2p": 0.998}, "conduction": {"O 2s": 0.188, "O 2p": 0.338, "Nb 5s": 0.018, "Nb 4d": 0.025, "Sb 5s": 0.374, "Na 3s": 0.054}}, "gap_eV": {"r²SCAN": 2.973, "HSE06": 3.971, "dielectric-dependent hybrid": 4.662, "that hybrid with spin–orbit coupling": 4.667}, "structure_before_relaxing_A": {"symbols": ["O", "O", "O", "O", "O", "O", "O", "O", "O", "O", "O", "O", "Nb", "Sb", "Sb", "Sb", "Na", "Na", "Na", "Na"], "cell": [[5.442, 0.0, 0.0], [0.0, 5.442, 0.0], [0.0, 0.0, 7.697]], "positions": [[1.22445, 1.49655, -0.192404], [3.94545, 1.22445, 0.192404], [1.49655, 4.21755, -0.192404], [4.21755, 3.94545, 0.192404], [0.27213, 0.0, 1.92425], [2.44887, 2.721, 1.92425], [1.22445, 1.49655, 4.040904], [3.94545, 1.22445, 3.656096], [1.49655, 4.21755, 4.040904], [4.21755, 3.94545, 3.656096], [-0.27213, 0.0, 5.77275], [2.99313, 2.721, 5.77275], [0.0, 0.0, 0.0], [2.721, 2.721, 0.0], [0.0, 0.0, 3.8485], [2.721, 2.721, 3.8485], [2.721, 0.0, 1.92425], [0.0, 2.721, 1.92425], [2.721, 0.0, 5.77275], [0.0, 2.721, 5.77275]]}, "structure_after_relaxing_A": {"symbols": ["O", "O", "O", "O", "O", "O", "O", "O", "O", "O", "O", "O", "Nb", "Sb", "Sb", "Sb", "Na", "Na", "Na", "Na"], "cell": [[5.442, 0.0, 0.0], [0.0, 5.442, 0.0], [-0.002079, 0.012247, 7.70858]], "positions": [[1.140234, 1.592695, 7.419682], [3.854881, 1.144895, 0.295484], [1.58504, 4.309352, 7.413096], [4.299687, 3.861552, 0.288898], [0.405417, 0.086169, 1.933619], [2.258472, 2.844776, 1.930765], [1.107505, 1.614008, 4.185324], [3.827213, 1.122971, 3.507393], [1.612708, 4.331276, 4.201187], [4.332416, 3.840239, 3.523256], [5.034504, -0.073922, 5.77496], [3.181449, 2.609471, 5.777815], [-0.0, 0.0, 0.0], [2.721, 2.721, -0.0], [-0.00104, 0.006123, 3.85429], [2.71996, 2.727123, 3.85429], [2.742239, -0.174219, 1.915893], [-0.039127, 2.547276, 1.920267], [2.697682, 0.186466, 5.792687], [0.037048, 2.906971, 5.788313]]}}], "superlattice": {"thicknesses_A": {"NaNb₀.₂₅Sb₀.₇₅O₃": 21.2, "PbTiO₃": 26.1}, "atoms_held": [1, 3, 6, 8, 11, 14, 17, 20, 23, 26, 29, 31, 34, 36, 39, 42, 45, 48, 51, 53, 56, 59, 63, 66, 70, 73, 76, 79, 82, 85, 89, 92, 95, 98, 102, 105, 108, 111, 115, 118], "structure_before_relaxing_A": {"symbols": ["O", "O", "O", "O", "O", "O", "O", "O", "O", "O", "O", "O", "O", "O", "O", "O", "O", "O", "O", "O", "O", "O", "O", "O", "O", "O", "O", "O", "O", "O", "O", "O", "O", "Nb", "Nb", "Nb", "Sb", "Sb", "Sb", "Sb", "Sb", "Sb", "Sb", "Sb", "Na", "Na", "Na", "Na", "Na", "Na", "Na", "Na", "Na", "Na", "Na", "O", "O", "O", "O", "O", "O", "O", "O", "O", "O", "O", "O", "O", "O", "O", "O", "O", "O", "O", "O", "O", "O", "O", "O", "O", "O", "O", "O", "O", "O", "O", "O", "O", "O", "O", "O", "O", "O", "O", "Ti", "Ti", "Ti", "Ti", "Ti", "Ti", "Ti", "Ti", "Ti", "Ti", "Ti", "Ti", "Ti", "Pb", "Pb", "Pb", "Pb", "Pb", "Pb", "Pb", "Pb", "Pb", "Pb", "Pb", "Pb", "Pb"], "cell": [[5.442, 0.0, 0.0], [0.0, 5.442, 0.0], [-0.005717, 0.03249, 47.339944]], "positions": [[1.136596, 1.612938, 47.051046], [1.140234, 1.592695, 7.419682], [1.138155, 1.604942, 15.128262], [3.852802, 1.157142, 8.004064], [3.850723, 1.169389, 15.712644], [1.581402, 4.329595, 47.04446], [1.58504, 4.309352, 7.413096], [1.582961, 4.321599, 15.121676], [4.297608, 3.873799, 7.997478], [4.295529, 3.886046, 15.706058], [0.405417, 0.086169, 1.933619], [0.403338, 0.098416, 9.642199], [0.401259, 0.110663, 17.350779], [2.258472, 2.844776, 1.930765], [2.256393, 2.857023, 9.639345], [2.254314, 2.86927, 17.347925], [1.107505, 1.614008, 4.185324], [1.105426, 1.626255, 11.893904], [1.103347, 1.638502, 19.602484], [3.827213, 1.122971, 3.507393], [3.825134, 1.135218, 11.215973], [3.823055, 1.147465, 18.924553], [1.612708, 4.331276, 4.201187], [1.610629, 4.343523, 11.909767], [1.60855, 4.35577, 19.618347], [4.332416, 3.840239, 3.523256], [4.330337, 3.852486, 11.231836], [4.328258, 3.864733, 18.940416], [5.034504, 5.368078, 5.77496], [5.032425, 5.380325, 13.48354], [3.181449, 2.609471, 5.777815], [3.17937, 2.621718, 13.486395], [3.177291, 2.633965, 21.194975], [0.0, 0.0, 0.0], [5.439921, 0.012247, 7.70858], [5.437842, 0.024494, 15.41716], [2.718921, 2.733247, 7.70858], [2.716842, 2.745494, 15.41716], [5.44096, 0.006123, 3.85429], [5.438881, 0.01837, 11.56287], [5.436802, 0.030617, 19.27145], [2.71996, 2.727123, 3.85429], [2.717881, 2.73937, 11.56287], [2.715802, 2.751617, 19.27145], [2.742239, 5.267781, 1.915893], [2.74016, 5.280028, 9.624473], [2.738081, 5.292275, 17.333053], [5.402873, 2.547276, 1.920267], [5.400794, 2.559523, 9.628847], [5.398715, 2.57177, 17.337427], [2.697682, 0.186466, 5.792687], [2.695603, 0.198713, 13.501267], [0.037048, 2.906971, 5.788313], [0.034969, 2.919218, 13.496893], [0.03289, 2.931465, 21.205473], [1.204177, 1.544677, 23.20932], [1.204177, 1.544311, 31.252812], [1.204177, 1.543945, 39.296304], [3.925177, 1.243499, 23.209616], [3.925177, 1.243133, 31.253108], [3.925177, 1.242767, 39.2966], [3.930894, 1.209911, 0.000148], [1.505389, 4.265677, 23.20932], [1.505389, 4.265311, 31.252812], [1.505389, 4.264945, 39.296304], [4.226389, 3.964499, 23.209616], [4.226389, 3.964133, 31.253108], [4.226389, 3.963767, 39.2966], [4.232106, 3.930911, 0.000148], [5.43652, 0.033496, 25.220341], [5.43652, 0.03313, 33.263833], [5.43652, 0.032764, 41.307325], [2.715046, 2.754496, 25.220341], [2.715046, 2.75413, 33.263833], [2.715046, 2.753764, 41.307325], [1.505389, 1.243316, 27.231362], [1.505389, 1.24295, 35.274854], [1.505389, 1.242584, 43.318346], [4.226389, 1.544494, 27.231066], [4.226389, 1.544128, 35.274558], [4.226389, 1.543762, 43.31805], [1.204177, 3.964316, 27.231362], [1.204177, 3.96395, 35.274854], [1.204177, 3.963584, 43.318346], [3.925177, 4.265494, 27.231066], [3.925177, 4.265128, 35.274558], [3.925177, 4.264762, 43.31805], [5.436046, 0.033679, 21.198595], [5.436046, 0.033313, 29.242087], [5.436046, 0.032947, 37.285579], [5.436046, 0.032581, 45.329071], [2.71552, 2.754313, 29.242087], [2.71552, 2.753947, 37.285579], [2.71552, 2.753581, 45.329071], [5.436283, 0.033588, 23.209468], [5.436283, 0.033222, 31.25296], [5.436283, 0.032856, 39.296452], [2.715283, 2.754588, 23.209468], [2.715283, 2.754222, 31.25296], [2.715283, 2.753856, 39.296452], [2.721, 2.721, 0.0], [5.436283, 0.033405, 27.231214], [5.436283, 0.033039, 35.274706], [5.436283, 0.032673, 43.318198], [2.715283, 2.754405, 27.231214], [2.715283, 2.754039, 35.274706], [2.715283, 2.753673, 43.318198], [2.71486, 0.033496, 25.220341], [2.71486, 0.03313, 33.263833], [2.71486, 0.032764, 41.307325], [5.436706, 2.754496, 25.220341], [5.436706, 2.75413, 33.263833], [5.436706, 2.753764, 41.307325], [2.715706, 0.033679, 21.198595], [2.715706, 0.033313, 29.242087], [2.715706, 0.032947, 37.285579], [2.715706, 0.032581, 45.329071], [5.43586, 2.754313, 29.242087], [5.43586, 2.753947, 37.285579], [5.43586, 2.753581, 45.329071]]}, "structure_after_relaxing_A": {"symbols": ["O", "O", "O", "O", "O", "O", "O", "O", "O", "O", "O", "O", "O", "O", "O", "O", "O", "O", "O", "O", "O", "O", "O", "O", "O", "O", "O", "O", "O", "O", "O", "O", "O", "Nb", "Nb", "Nb", "Sb", "Sb", "Sb", "Sb", "Sb", "Sb", "Sb", "Sb", "Na", "Na", "Na", "Na", "Na", "Na", "Na", "Na", "Na", "Na", "Na", "O", "O", "O", "O", "O", "O", "O", "O", "O", "O", "O", "O", "O", "O", "O", "O", "O", "O", "O", "O", "O", "O", "O", "O", "O", "O", "O", "O", "O", "O", "O", "O", "O", "O", "O", "O", "O", "O", "O", "Ti", "Ti", "Ti", "Ti", "Ti", "Ti", "Ti", "Ti", "Ti", "Ti", "Ti", "Ti", "Ti", "Pb", "Pb", "Pb", "Pb", "Pb", "Pb", "Pb", "Pb", "Pb", "Pb", "Pb", "Pb", "Pb"], "cell": [[5.442, 0.0, 0.0], [0.0, 5.442, 0.0], [-0.005717, 0.03249, 47.339944]], "positions": [[1.165581, 1.615859, 47.157434], [1.140234, 1.592695, 7.419682], [1.1316, 1.606203, 15.120559], [3.852802, 1.157142, 8.004064], [3.834097, 1.155424, 15.68922], [1.574255, 4.31448, 47.167604], [1.58504, 4.309352, 7.413096], [1.583729, 4.324044, 15.145784], [4.297608, 3.873799, 7.997478], [4.299475, 3.876166, 15.703142], [0.363012, 0.08267, 1.954571], [0.403338, 0.098416, 9.642199], [0.346629, 0.149086, 17.349567], [2.359558, 2.794993, 1.947224], [2.256393, 2.857023, 9.639345], [2.281737, 2.808838, 17.339199], [1.103263, 1.607866, 4.195991], [1.105426, 1.626255, 11.893904], [1.057352, 1.682934, 19.586915], [3.811927, 1.093786, 3.535396], [3.825134, 1.135218, 11.215973], [3.786513, 1.120319, 19.009986], [1.616412, 4.32701, 4.197429], [1.610629, 4.343523, 11.909767], [1.629368, 4.394163, 19.433297], [4.349681, 3.816264, 3.538689], [4.330337, 3.852486, 11.231836], [4.321672, 3.864471, 18.961075], [5.029279, 5.357239, 5.786136], [5.032425, 5.380325, 13.48354], [3.187025, 2.606186, 5.787834], [3.17937, 2.621718, 13.486395], [2.994336, 2.761585, 21.217602], [0.00672, -0.073373, 0.033376], [5.439921, 0.012247, 7.70858], [5.427859, 0.030634, 15.415584], [2.718921, 2.733247, 7.70858], [2.716749, 2.742904, 15.409634], [5.435401, -0.001037, 3.873977], [5.438881, 0.01837, 11.56287], [5.431907, 0.032987, 19.278538], [2.725434, 2.717309, 3.874015], [2.717881, 2.73937, 11.56287], [2.703657, 2.752, 19.266751], [2.740398, 5.270667, 1.872128], [2.74016, 5.280028, 9.624473], [2.71334, 5.302564, 17.327434], [5.408329, 2.552648, 1.874049], [5.400794, 2.559523, 9.628847], [5.414234, 2.597534, 17.340297], [2.695623, 0.182168, 5.793844], [2.695603, 0.198713, 13.501267], [0.037577, 2.906238, 5.792811], [0.034969, 2.919218, 13.496893], [0.00313, 2.855733, 21.443166], [1.248915, 1.467023, 23.108047], [1.204177, 1.544311, 31.252812], [1.187859, 1.582563, 39.271789], [3.958793, 1.276269, 23.330376], [3.925177, 1.243133, 31.253108], [3.942258, 1.283881, 39.311218], [3.890021, 1.205279, 0.147211], [1.406682, 4.159433, 23.177815], [1.505389, 4.265311, 31.252812], [1.514635, 4.30996, 39.267739], [4.137115, 4.026811, 23.353686], [4.226389, 3.964133, 31.253108], [4.215734, 4.011483, 39.307281], [4.25623, 3.901058, 0.152537], [5.511492, 0.014632, 25.233372], [5.43652, 0.03313, 33.263833], [5.492228, 0.080911, 41.299281], [2.608892, 2.694532, 25.23795], [2.715046, 2.75413, 33.263833], [2.659039, 2.815323, 41.271676], [1.487986, 1.228905, 27.289989], [1.505389, 1.24295, 35.274854], [1.428366, 1.352351, 43.359559], [4.175566, 1.471427, 27.212191], [4.226389, 1.544128, 35.274558], [4.195546, 1.542639, 43.240189], [1.19882, 3.94114, 27.263639], [1.204177, 3.96395, 35.274854], [1.274505, 4.078031, 43.358261], [3.950454, 4.205845, 27.205801], [3.925177, 4.265128, 35.274558], [3.96105, 4.26734, 43.239267], [5.209751, -0.077493, 21.226578], [5.408374, -0.000705, 29.251002], [5.436046, 0.032947, 37.285579], [5.298772, 0.071501, 45.334037], [2.723358, 2.734063, 29.250783], [2.71552, 2.753947, 37.285579], [2.849949, 2.800565, 45.286668], [5.460789, 0.102748, 23.248626], [5.436283, 0.033222, 31.25296], [5.443204, -0.009167, 39.258923], [2.760961, 2.824621, 23.233454], [2.715283, 2.754222, 31.25296], [2.706749, 2.709263, 39.319328], [2.672453, 2.639227, 0.111481], [5.473793, 0.090792, 27.24537], [5.436283, 0.033039, 35.274706], [5.425097, -0.019696, 43.242904], [2.730138, 2.811834, 27.23765], [2.715283, 2.754039, 35.274706], [2.726361, 2.699872, 43.370038], [2.766141, 0.132873, 25.258369], [2.71486, 0.03313, 33.263833], [2.7083, -0.069481, 41.282555], [5.494938, 2.857198, 25.215209], [5.436706, 2.75413, 33.263833], [5.444332, 2.663487, 41.283471], [2.721529, 0.106501, 21.419644], [2.747347, 0.08386, 29.255339], [2.715706, 0.032947, 37.285579], [2.716193, -0.053612, 45.263996], [5.452807, 2.807846, 29.247425], [5.43586, 2.753947, 37.285579], [5.421287, 2.667435, 45.259369]]}}, "run_times": ["r²SCAN relaxation of a strained layer in the DFT code, 4 runs (20 atoms): 37 to 55 s each on 16 vCPUs (Intel Xeon).", "r²SCAN bands and permittivity of a strained layer in the DFT code, 2 runs (20 atoms): 116 to 147 s each on 16 vCPUs (Intel Xeon).", "r²SCAN, HSE06, dielectric-dependent hybrid and spin–orbit levels of a strained layer in the DFT code, 2 runs (20 atoms): 128 to 193 s each on 16 vCPUs (Intel Xeon).", "r²SCAN relaxation of the superlattice (120 atoms): 531 s on 16 vCPUs (Intel Xeon)."]}